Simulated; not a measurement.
{"formula": "NdNiAl4", "space_group": "Cmcm", "property": "optical response and colour of a metal", "method": {"name": "r²SCAN", "program": "our DFT code", "known_error": "In our tests on 21 metals, its reflectance near 633 nm missed the measured one by 4 percentage points in the median, but by 19 to 28 in copper, TiN and AuAl₂, and in an earlier test by 38 in VN."}, "notes": ["The spectrum is that of independent particles, without local fields or spin–orbit coupling. The free electrons' damping isn't calculated, but taken as 0.1 eV. The transitions between bands are smeared by 0.1 eV, and their lifetimes, which would smooth peaks and dips, are left out.", "A reflectance is a flat surface's at normal incidence, and the colour is that of its mirror reflection in daylight. They and ε are means over polarisations. The film is free-standing and has that mean ε, and the sunlight is AM1.5G. The sphere is far smaller than the wavelength, and a value for a range is a mean over photon energy.", "The 4f electrons of Nd are held in the core, so every transition from or to them is missing.", "The lowest plasmon is taken as the first energy at which ε₁ rises through zero with an ε₂ under 2, or under 5 if that zero is sharp. The strongest peak of energy loss can lie far higher. Over 8 eV ε₁ often grazes zero, so the plasmon can be many eV wide, and another zero could have counted. Its energy hasn't been tested against measurement.", "The remaining notes are on the crystal's structure and ground state.", "Nd is calculated as trivalent, with its 4f electrons held in the core, so their moment and levels are left out. Its PAW file is pslibrary's, regenerated with an added f projector that was set by agreement with VASP."], "caution": "The crystal's structure or ground state is in some doubt; see the notes after the results.", "values": {"unscreened_plasma_energy_of_free_electrons_eV": 4.15, "least_unscreened_plasma_energy_over_polarisations_eV": 3.14, "polarisation_of_plasmon_and_onset": "along a", "lowest_plasmon_eV": 15.24, "interband_onset_eV": null, "reflectance_percent": {"450 nm": 55, "550 nm": 55, "633 nm": 55, "650 nm": 55}, "permittivity_at_633_nm": {"ε1": 1.1, "ε2": 23}, "interband_ε2": {"0.5 eV": 60, "0.75 eV": 46, "1 eV": 34, "1.25 eV": 30, "1.5 eV": 28, "2 eV": 23, "3 eV": 18, "5 eV": 9.1}, "colour_CIELAB": {"L*": 79, "a*": 0, "b*": 0, "C*": 0}, "sunlight_absorbed_by_an_opaque_piece_percent": 40, "daylight_through_a_10_nm_film_percent": 19, "width_of_hyperbolic_range_eV": 0.0, "absorption_of_a_small_sphere_in_water_um2_per_um3": {"400 to 700 nm": 12, "700 to 1350 nm": 4.9}, "mean_interband_ε2_from_800_to_2500_nm": 38}, "structure": {"cell": {"a": 4.101, "b": 15.723, "c": 6.607}, "sites": [["Nd", "4c", 0, 0.3859, 0.25], ["Ni", "4c", 0, 0.7255, 0.25], ["Al", "4a", 0, 0, 0], ["Al", "4c", 0, 0.5799, 0.25], ["Al", "8f", 0, 0.192, 0.0539]], "relaxed_in": "r²SCAN", "starting_structure": "a calculated one from the Materials Project"}, "ground_state": {"method": "r²SCAN", "program": "our DFT code", "energy_above_hull_meV_per_atom": 5, "magnetic_order_without_4f_moments": "none"}, "notes_on_the_results": {"notes": ["The free electrons' plasma energy is 4.15 eV (5.0 along a, 3.1 along b and 4.1 along c). The plasmon is given for light polarised along a, where the crystal conducts best. That polarisation's ε₁ first rises through zero at 2.32 eV, but with an ε₂ of 19 that is too damped to count as a plasmon. The lowest zero that is sharp, or has little loss, is the plasmon at 15.24 eV.", "For light polarised along a, the ε₂ of the transitions between bands is already over 1 at 0.3 eV, the lowest energy that is looked at, so no onset is given. A clear window, in which it stays under 1 just above the plasmon, is looked for only where the plasmon lies under 5 eV.", "At 633 nm, by axis, ε is −0.38 + 21i along a, 5.1 + 23i along b and −1.6 + 25i along c. Depending on the polarisation, it reflects 55% along a, 53% along b and 58% along c, a contrast of 6 points by the unrounded values.", "The absorption of a small sphere of it in water has no strong, clear peak between 0.5 and 5 eV, but rises to 58 μm² per μm³ by 5 eV. The sphere's plasmon needs ε₁ near −3.5 and a small ε₂.", "From 0.92 eV to 2.42 eV, ε₁ is negative for one polarisation and positive for another, and that is the widest of several such stretches. But to count as hyperbolic it has to be larger in size than ε₂ in both, and no such range is 0.05 eV wide. Within that stretch it comes nearest at 1.12 eV, where ε is −11 + 28i along a, −3.6 + 38i along b and 7.2 + 34i along c.", "The remaining notes are on the crystal's structure and ground state.", "Learned potentials relaxed some other structures of this formula and put them higher, and DFT didn't calculate them, so one may still be lower."]}, "run_times": {"this_property": ["Our DFT code, r²SCAN single point with independent-particle optics (12 atoms, 360 k-points, 83 empty bands): 27 min on 4 vCPUs (AMD EPYC)."]}}